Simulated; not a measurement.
{"formula": "RbBa2BiO5", "space_group": "Immm", "property": "refractive index and optical absorption", "method": {"name": "r²SCAN by independent particles, moved to HSE06's gap, without excitons, local fields, phonons or spin–orbit coupling", "program": "dft", "known_error": "In our tests on 54 crystals with direct gaps over 1.2 eV, it missed the refractive index measured below the gap by 3% on average, while Abbe numbers were about a quarter too high, and absorption near the edge was often only half the measured."}, "notes": ["If p, d or f levels of Bi form a band edge, spin–orbit coupling mixes them, which can brighten a weak or forbidden transition, though not one that parity forbids, and can shrink the spread between polarisations.", "The onsets share the error of HSE06's gap. In our tests on 150 semiconductors to which it gave 1 to 4 eV, HSE06 missed the measured gap by 0.3 eV on average, and was up to about 1 eV too narrow in ionic ones.", "The remaining notes are on the crystal's structure and ground state.", "The gap in r²SCAN is typically 20 to 30% too narrow, by our tests."], "structure": {"cell": {"a": 4.304, "b": 6.557, "c": 12.162}, "sites": [["Rb", "2a", 0, 0, 0], ["Ba", "4j", 0.5, 0, 0.2757], ["Bi", "2c", 0.5, 0.5, 0], ["O", "2d", 0.5, 0, 0.5], ["O", "8l", 0, 0.2171, 0.3715]], "relaxed_in": "r²SCAN", "starting_structure": "a calculated one from the Alexandria database"}, "values": {"refractive_index_at_long_wavelengths": 1.96, "electronic_permittivity": 3.86, "refractive_index_at_589_nm": 2.03, "refractive_index_at_589_nm_by_polarisation": {"along a": 2.0, "along b": 2.01, "along c": 2.08}, "birefringence_at_long_wavelengths": 0.067, "birefringence_at_589_nm": 0.078, "abbe_number": 17, "onset_of_direct_absorption_at_1_per_μm_eV": 3.27, "onset_above_band_gap_eV": 0.37, "onset_of_direct_absorption_at_10_per_μm_eV": 3.7, "direct_absorption_at_589_nm_per_μm": 0, "efficiency_of_an_ideal_solar_cell_0.5_μm_thick_by_direct_absorption_percent": 2.4}, "ground_state": {"method": "r²SCAN", "program": "dft", "energy_above_hull_meV_per_atom": 0, "magnetic_order": "none"}, "notes_on_the_results": {"notes": ["Every transition is moved up by 0.95 eV, which makes the least direct gap 2.96 eV, as in HSE06. The band gap in HSE06 is 2.90 eV, and without phonons nothing is absorbed between the two.", "The transition across r²SCAN's least direct gap, at Γ, is forbidden or nearly so: its Kane energy 2|p|²/m is under 0.01 eV. The first transition at that point whose mean Kane energy is 1 eV or more lies 0.71 eV higher.", "Direct absorption that is under 1 per μm, but can still matter in a thick piece, begins at the least direct gap of 2.96 eV.", "Some polarisation reaches 1 per μm at 3.14 eV, and at 3.59 eV all of them do, a spread of 0.45 eV. By axis, it is first reached at 3.59 eV along a, 3.30 eV along b and 3.14 eV along c.", "Up to 10 eV, the mean ε₂, smoothed by 0.1 eV, has peaks of 2.9 at 4.1 eV, 5.3 at 6.5 eV, 3.6 at 8.0 eV and 3.9 at 9.5 eV.", "Sunlight (AM1.5G) offers 2.4 mA/cm² above the band gap of 2.90 eV, of which a film 500 nm thick on a mirror, with no reflection at its front, absorbs 1.0 by direct transitions. With only the radiative loss of a perfect absorber with that gap, a film's efficiency would be 2.4%."]}, "run_times": {"this_property": ["HSE06 single point with band energies (9 atoms, 48 k-points, bands at 3 k-points): 10 s on 16 vCPUs (AMD EPYC).", "r²SCAN single point with independent-particle optics (9 atoms, 120 k-points, 60-point k-mesh for the optics, 81 bands, k·p interpolation between the k-points): 27 s on 4 vCPUs (Intel Xeon).", "r²SCAN single point with independent-particle optics (9 atoms, 120 k-points, 1 k-point for the optics, 25 empty bands): 10 s on 4 vCPUs (AMD EPYC).", "Together these used 5.1 vCPU-minutes."]}}